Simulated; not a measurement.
{"formula": "Ca2YAg", "space_group": "P4mm", "property": "magnetic ground state among collinear orders", "method": {"name": "r²SCAN", "program": "dft", "known_error": "On metals with no moment on V to Ni or in an f shell in our tests, it told rightly whether a magnet has a net moment or is an antiferromagnet in 4 of 7, gave moments to 7 of 18 that have no magnetic order, and made weak magnets' moments several times too large. Its competing phases and elements may have used any of our builds. Put on one zero, their energies agreed within 0.13 meV per atom in nine of ten, but about one magnetic run in fifty ended in another state."}, "notes": ["The moments are spins alone, and a site's is that within a sphere whose radius is about 0.4 of its atom's shortest bond.", "A label such as Ca1 counts that element's sites, in the structure's order.", "The polarisation is averaged over about 0.1 eV.", "r²SCAN can give a metal moments that are too large, or that the real one lacks, and can choose the wrong order."], "caution": "Some of these results are doubtful; see the notes after them.", "values": {"magnetic_order": "ferromagnetic", "kind_of_order_is_decided_in_this_method": false, "net_moment_μB_per_formula_unit": 0.63, "magnetisation_T": 0.057, "site_moments_μB": {"Ca1": 0.06, "Ca2": 0.08, "Y": 0.1}, "spin_polarisation_at_fermi_level_percent": 26, "list_of_orders": [{"order": "parallel spins", "energy_meV_per_magnetic_atom": 0}, {"order": "no moments", "energy_meV_per_magnetic_atom": 35}]}, "structure": {"cell": {"a": 3.698, "c": 9.501}, "sites": [["Ca", "1a", 0, 0, 0], ["Ca", "1b", 0.5, 0.5, 0.3304], ["Y", "1a", 0, 0, 0.6286], ["Ag", "1b", 0.5, 0.5, 0.796]], "relaxed_in": "r²SCAN", "starting_structure": "a calculated one from the Alexandria database"}, "ground_state": {"method": "r²SCAN", "program": "dft", "energy_above_hull_meV_per_atom": 56}, "notes_on_the_results": {"notes": ["By their coarse meshes of k-points, the list's energies can be several meV off.", "The magnetic order is undecided, since a rougher run with opposed spins, which are slight within the atomic spheres, ended near or below parallel spins and wasn't followed up. The values are for the lowest of the other states.", "No state is clearly lower than this one, of those found from six collinear starts. The list's distances and energies, per Y, are from rougher runs with fewer k-points, on the structure relaxed from parallel spins. With the two compared states relaxed and with the full k-points, the best other state lies 26 meV per Y higher. Most of the moment lies outside the spheres of the atoms that count as magnetic, so these energies aren't couplings between those atoms' spins. One rougher run, whose opposed spins are slight within the atomic spheres, ended 1.8 meV per Y above parallel spins, and isn't counted among the other states. So parallel spins may lead by less or not at all."]}}